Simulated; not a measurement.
{"formula": "BaAgAuS2", "space_group": "Cmme", "property": "effective masses", "method": {"name": "r²SCAN without spin–orbit coupling or phonons, as the bare bands' conductivity masses, averaged over each edge's carriers at 300 K", "program": "The DFT code and BoltzTraP2 26.3.1", "known_error": "In our tests against HSE06 with spin–orbit coupling, r²SCAN's mean masses were 8% off for the electrons of 12 semiconductors and 13% off for the holes of nine, which were mostly too light."}, "notes": ["A carrier's mass is the harmonic mean over directions.", "The distance to the next band is the least at one k-point, among the states within 0.1 eV of the edge.", "Spin–orbit coupling on its heavy atoms can change the masses markedly.", "Coordinates of k are in the reciprocal axes of the conventional cell.", "The remaining notes are on the crystal's structure and ground state.", "r²SCAN puts Cu's and Ag's filled d levels too high, so such a compound's gap is typically 0.6 to 1.1 eV too narrow, and can close."], "structure": {"cell": {"a": 6.034, "b": 14.048, "c": 5.514}, "sites": [["Ag", "4a", 0.25, 0, 0], ["Ba", "4g", 0, 0.25, 0.2545], ["Au", "4d", 0, 0, 0.5], ["S", "8m", 0, 0.1326, 0.7581]], "relaxed_in": "r²SCAN", "starting_structure": "a calculated one from the Alexandria database"}, "values": {"electron_mass_mₑ": 0.53, "electron_masses_by_direction_mₑ": {"along b": 0.25, "along c": 1.2, "along a": 1.3}, "electron_density_of_states_mass_mₑ": 0.74, "effective_density_of_conduction_states_at_300_K_per_cm3": 1.6e+19, "conduction_bottom_at": "zone-boundary point k = (0, 0, 0.5)", "distance_to_the_next_conduction_band_eV": 0.79, "hole_mass_mₑ": 0.41, "hole_masses_by_direction_mₑ": {"along a": 0.23, "along b": 0.46, "along c": 1.4}, "hole_density_of_states_mass_mₑ": 0.52, "effective_density_of_valence_states_at_300_K_per_cm3": 9.3e+18, "valence_top_at": "zone-boundary point k = (0, 0, 0.5)", "distance_to_the_next_valence_band_eV": 1.06}, "ground_state": {"method": "r²SCAN", "program": "dft", "energy_above_hull_meV_per_atom": 37, "magnetic_order": "none"}, "run_times": {"this_property": ["r²SCAN single point with band energies (10 atoms, 48 k-points, bands at 50 k-points): 19 s on 4 vCPUs (AMD EPYC).", "r²SCAN single point with band energies, 5 runs (10 atoms, 48 k-points): from 9 s (bands at 228 k-points) to 15 s (bands at 320 k-points) on 16 vCPUs (AMD EPYC), summing to 60 s.", "BoltzTraP2, band interpolation and Boltzmann transport (10 atoms, 3 bands, 752 irreducible k-points): 19 s on 4 vCPUs (AMD EPYC).", "Together these used 19 vCPU-minutes."]}}